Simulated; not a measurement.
{"formula": "BaAg2F6", "space_group": "P-31m", "property": "relaxed structure and formation energy", "method": {"name": "r²SCAN", "program": "dft", "known_error": "On oxides and halides in our tests, it missed measured formation enthalpies by 0.07 eV per atom and volumes by 1% on average. Its competing phases and elements may have used any of our builds. Put on one zero, their energies agreed within 0.13 meV per atom in nine of ten, but about one magnetic run in fifty ended in another state."}, "notes": ["A learned potential took the relaxation's first steps, and DFT finished it. No distortion of lower symmetry was looked for, except any that an order of spins or orbitals brings, so the crystal may be unstable against one.", "The hull is built from a list of measured and predicted phases of these elements, in the same method. Most of those were relaxed by a learned potential and then loosely by DFT, which in a few left the potential's cell as it was.", "In our tests the cohesive energies of 22 transition metals missed by 0.4 eV per atom on average, and a compound carries its elements' errors in proportion.", "The formation energy is relative to fcc Ag, bcc Ba and F₂ molecules.", "Our list of phases has no other structure of this formula, so none was compared.", "Without a U, r²SCAN can turn an insulating oxide or halide with moments into a metal.", "r²SCAN can give a metal moments that are too large, or that the real one lacks, and can choose the wrong order."], "caution": "Some of these results are doubtful; see the notes after them.", "values": {"formation_energy_eV_per_atom": -2.177, "energy_above_hull_meV_per_atom": 109, "cohesive_energy_eV_per_atom": 3.63, "band_gap_eV": 0.0, "states_at_fermi_level_per_eV_per_atom": 0.17, "unenhanced_sommerfeld_coefficient_mJ_per_K2_per_mol_of_atoms": 0.39, "density_g_per_cm3": 4.84, "volume_Å3_per_atom": 17.82, "magnetic_order": "ferromagnetic", "kind_of_order_is_decided_in_this_method": false, "net_moment_μB_per_formula_unit": 2.0, "dimensions_of_bonding": 3, "is_polar": false, "nearest_neighbours_Å": {"Ag–F": 2.21, "Ba–F": 2.63}, "neighbours": {"Ag": "6 F at 2.21 Å [AgF₆ octahedron, angles 77 to 97°]", "Ba": "6 F at 2.63 Å [BaF₆ octahedron]", "F": "2 Ag at 2.21 Å (103° apart) and 1 Ba at 2.63 Å"}, "shortest_distances_of_other_pairs_Å": {"Ag–Ag": 3.46}, "lowest_mixture_of_other_formulas": [{"formula": "BaAgF4", "space_group": "I4/mcm", "share_of_atoms": 0.667, "formation_energy_eV_per_atom": -2.764, "structure_is_from": "OQMD"}, {"formula": "AgF2", "space_group": "Pbca", "share_of_atoms": 0.333, "formation_energy_eV_per_atom": -1.328, "structure_is_from": "the Materials Project"}], "energy_above_that_mixture_meV_per_atom": 109}, "structure": {"cell": {"a": 5.988, "c": 5.165}, "sites": [["Ag", "2c", "1/3", "2/3", 0], ["Ba", "1b", 0, 0, 0.5], ["F", "6k", 0.362, 0, 0.2133]], "relaxed_in": "r²SCAN", "before_relaxation": {"source": "a calculated one from the Alexandria database", "space_group": "P-31m", "cell": {"a": 6.066, "c": 5.283}, "sites": [["Ag", "2c", "1/3", "2/3", 0], ["Ba", "1b", 0, 0, 0.5], ["F", "6k", 0.3603, 0, 0.214]]}}, "notes_on_the_results": {"notes": ["The states at the Fermi level are averaged over about 0.1 eV. Its bands overlap so little that this average may be what gives it most of them, so they and the Sommerfeld coefficient are only rough.", "Through its 6 F, Ag shares edges with 3 Ag, and corners with 6 Ba. Through its 6 F, Ba shares corners with 12 Ag.", "The magnetic order is undecided, since the lowest states are too close to rank with confidence.", "The Ag ions lie on a symmetry axis and, by a rough count from the net moment, may have their d level partly filled, and no run started from a Jahn–Teller distortion that alternates from ion to ion. So r²SCAN could have missed a gap that needs such a distortion, or an order of the orbitals or charges.", "It has no gap, as the valence and conduction bands overlap, by at least 0.03 eV."]}, "run_times": {"relaxation_and_ground_state": ["The learned potential PET-MAD, first guess at the structure, which DFT may not use (9 atoms): 13 s on 4 vCPUs (Intel Xeon).", "r²SCAN single point, 8 runs: from 8 s (9 atoms, 150 k-points, light settings) to 34 s (9 atoms, 384 k-points, spin-polarised) on 4 vCPUs, summing to 2.5 min.", "r²SCAN single point, 7 runs (spin-polarised): from 11 s (18 atoms, 384 k-points) to 28 s (36 atoms, 48 k-points, light settings) on 16 vCPUs, summing to 2.4 min.", "r²SCAN relaxation (9 atoms, 150 k-points, spin-polarised, 6 steps): 10 s on 16 vCPUs (Intel Xeon).", "r²SCAN single point with band energies, 5 runs (9 atoms, 768 k-points, spin-polarised): from 8 s (bands at 40 k-points) to 55 s (bands at 595 k-points) on 16 vCPUs, summing to 2.0 min.", "Together these used 84 vCPU-minutes."]}}